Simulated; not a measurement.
{"formula": "K2AuNbSe4", "space_group": "Fddd", "property": "relaxed structure and formation energy", "method": {"name": "r²SCAN+rVV10", "program": "dft"}, "notes": ["A learned potential took the relaxation's first steps, and DFT finished it. No distortion of lower symmetry was looked for, except any that an order of spins or orbitals brings, so the crystal may be unstable against one.", "The values with spin–orbit coupling rest on a further run, with no atom moved. All the others leave it out.", "The hull is built from a list of measured and predicted phases of these elements, in the same method. Most of those were relaxed by a learned potential and then loosely by DFT, which in a few left the potential's cell as it was.", "In our tests the cohesive energies of 22 transition metals missed by 0.4 eV per atom on average, and a compound carries its elements' errors in proportion.", "The formation energy is relative to bcc K, fcc Au, bcc Nb and trigonal Se.", "Our list of phases has no other structure of this formula, so none was compared.", "The gap in r²SCAN+rVV10 is typically 20 to 30% too narrow, by our tests."], "structure": {"origin_choice": 2, "cell": {"a": 5.932, "b": 13.475, "c": 23.444}, "sites": [["K", "16g", 0.125, 0.125, 0.4423], ["Au", "8a", 0.125, 0.125, 0.125], ["Nb", "8b", 0.125, 0.125, 0.625], ["Se", "32h", 0.0986, 0.2674, 0.9357]], "relaxed_in": "r²SCAN+rVV10", "before_relaxation": {"source": "a calculated one from the Open Quantum Materials Database", "space_group": "Fddd", "origin_choice": 2, "cell": {"a": 6.011, "b": 13.795, "c": 24.049}, "sites": [["K", "16g", 0.125, 0.125, 0.4445], ["Au", "8a", 0.125, 0.125, 0.125], ["Nb", "8b", 0.125, 0.125, 0.625], ["Se", "32h", 0.0975, 0.2686, 0.9345]]}}, "values": {"formation_energy_eV_per_atom": -1.009, "energy_above_hull_meV_per_atom": 10, "cohesive_energy_eV_per_atom": 3.91, "band_gap_eV": 1.79, "gap_is_direct": true, "least_direct_gap_eV": 1.79, "density_g_per_cm3": 4.85, "volume_Å3_per_atom": 29.28, "magnetic_order": "none", "formation_energy_with_spin_orbit_eV_per_atom": -1.008, "band_gap_with_spin_orbit_eV": 1.78, "least_direct_gap_with_spin_orbit_eV": 1.78, "dimensions_of_bonding": 3, "is_polar": false, "nearest_neighbours_Å": {"Nb–Se": 2.43, "Au–Se": 2.61, "K–Se": 3.41}, "neighbours": {"K": "8 Se at 3.41 to 3.67 Å", "Au": "4 Se at 2.61 Å and 2 Nb at 2.97 Å [AuSe₄ tetrahedron, angles 102 to 114°]", "Nb": "4 Se at 2.43 Å and 2 Au at 2.97 Å [NbSe₄ tetrahedron, angles 107 to 114°]", "Se": "1 Nb at 2.43 Å, 1 Au at 2.61 Å (Nb–Se–Au 72°) and 4 K at 3.41 to 3.67 Å"}, "lowest_mixture_of_other_formulas": [{"formula": "KAuSe2", "space_group": "P4/mbm", "share_of_atoms": 0.333, "formation_energy_eV_per_atom": -0.683, "structure_is_from": "the Materials Project"}, {"formula": "K3NbSe4", "space_group": "Pnma", "share_of_atoms": 0.333, "formation_energy_eV_per_atom": -1.315, "structure_is_from": "the Materials Project"}, {"formula": "KNb2Se4", "space_group": "Pbcm", "share_of_atoms": 0.292, "formation_energy_eV_per_atom": -1.21, "structure_is_by_analogy": true}, {"formula": "Au", "share_of_atoms": 0.042}], "energy_above_that_mixture_meV_per_atom": 10}, "notes_on_the_results": {"notes": ["Through its 4 Se, Au shares edges with 2 Nb. Through its 4 Se, Nb shares edges with 2 Au. That count leaves out K.", "The relaxed crystal is itself among the listed phases, one from OQMD.", "No moments survive from a start with parallel spins.", "The band gap is direct, at a point near k = (0.47, 0, 0). The conduction bands are as low at the zone-boundary point k = (0, 0, 1), to within 0.01 eV. Here k is in the reciprocal axes of the conventional cell."], "on_the_method": {"known_error": "On compounds with a large volume per atom in our tests, it missed measured formation enthalpies by 0.06 eV per atom and volumes by 1.7% on average. Its competing phases and elements may have used any of our builds. Put on one zero, their energies agreed within 0.13 meV per atom in nine of ten, but about one magnetic run in fifty ended in another state."}}, "run_times": {"relaxation_and_ground_state": ["The learned potential PET-MAD, first guess at the structure, which DFT may not use (16 atoms): 12 s on 4 vCPUs (Intel Xeon).", "r²SCAN+rVV10 single point, 2 runs (16 atoms, 20 k-points): 17 s and 37 s (spin-polarised) on 4 vCPUs (Intel Xeon).", "r²SCAN+rVV10 single point (16 atoms, 120 k-points): 22 s on 16 vCPUs (Intel Xeon).", "r²SCAN+rVV10 relaxation (16 atoms, 20 k-points, 6 steps): 9 s on 16 vCPUs (AMD EPYC).", "r²SCAN+rVV10 single point with band energies, 2 runs (16 atoms, 20 k-points): 11 s (bands at 45 k-points) and 13 s (bands at 50 k-points) on 16 vCPUs (Intel Xeon).", "r²SCAN+rVV10 single point with band energies, 4 runs (16 atoms, 20 k-points): from 14 s (bands at 7 k-points) to 23 s (bands at 14 k-points) on 4 vCPUs (Intel Xeon), summing to 78 s.", "r²SCAN+rVV10+SOC single point with band energies (16 atoms, 20 k-points, bands at 12 k-points): 24 s on 16 vCPUs (Intel Xeon).", "Together these used 31 vCPU-minutes."]}}